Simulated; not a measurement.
{"property": "core-level binding energies and their shifts (XPS)", "surface": "bare CoSi₂(111), ending in a Si–Co–Si trilayer", "species": "ClF3 (chlorine trifluoride), after a reaction on the surface. It is split into Cl (bonded to the surface's Si) and 3 × F (bonded to the surface's Si). Within the adsorbate 3 Cl–F bonds opened.", "structure_from": "r²SCAN+rVV10 in our DFT code relaxed it, after a search with a learned potential. That search was for the whole adsorbate and met this product on the way, so other products may lie lower, and the barrier to it wasn't calculated. In that functional it lies at -13.34 eV from the clean slab and the free adsorbate.", "series": ["Core levels of the products of the adsorption of fluorinating gases on bare CoSi₂(111), ending in a Si–Co–Si trilayer, changing the gas", "Core levels of the products of the adsorption of the compounds MF3 on bare CoSi₂(111), ending in a Si–Co–Si trilayer, changing the central atom M", "Core levels of the products of the adsorption of ClF3 on bare silicides and aluminides, changing the compound"], "slab": "The slab was cut from the bulk crystal, with 3 Si–Co–Si trilayers. The lowest is held at the bulk's places. Here its cell has 54 Si, 27 Co, Cl and 3 F in all, on 1.10 nm², which makes 0.91 of the added species per nm².", "definition": "A binding energy is the energy that takes one electron out of that atom's core shell, with the other electrons relaxed and the nuclei held, as in the main line of an X-ray photoelectron spectrum (XPS). It counts from the Fermi level. For a shift from a gas, the clean face's work function is added. A shift is this line less the other, so that a positive one is a higher binding energy. Its initial-state part is the change in the depth of the shell's Kohn–Sham level without a hole, and its final-state part is the rest, which is negative where the hole is better screened. Satellites, multiplets and vibrations are left out.", "method": "Plane-wave PAW DFT in VASP 6.6.1, in r²SCAN, RPBE and PBEsol, all on that one structure, with a cutoff of 450 eV, real-space projectors, Gaussian smearing of 0.15 eV, a shifted 3×3 mesh, and the Coulomb kernel cut off across the vacuum. The PAW files are Si_GW, Co, Cl_GW and F. Each energy is the difference of two self-consistent total energies, with and without the hole (ΔSCF). The hole is spherical and has no spin, and the rest of the core is frozen. The runs have no spin. The electron goes to the Fermi level. Our own classical correction, for a charge and its mirror image with the calculated dipole, takes out the repulsion of the hole's periodic images. Charges are Bader's, from critic2, and count the hole's own. They're only a rough guide to a shift, since a hole makes its atom's basin swell, and the border between two atoms of one element moves easily. So a species' gain of Bader electrons overstates what the hole draws from the slab, most of all where its atom is bonded to the surface. A bond here is a distance within about 0.4 Å of the sum of two covalent radii.", "scale": "The calculation gives only differences, so each functional is made to match one measured line of each element, which no shift depends on: Cl 2p3/2 at 207.39 eV in HCl gas (as given by Beach, 1985); F 1s at 694.31 eV in HF gas (as given by Beach, 1985); Si 2p3/2 at 107.1 eV in SiH4 gas (our estimate from the 107.3 eV that Ozaki et al., 2016 give for Si 2p, which we take for the doublet's centre); Co 2p3/2 at 778.06 eV from the Fermi level in CoTe₂ (as given by Shelke et al., 2025).", "known_errors": "Our lab check was on faces of metals, clean and with atoms or small molecules. r²SCAN missed 19 measured shifts of the substrate's own top atoms by 0.07 eV on average, or 20% of their mean size (RPBE by 0.06 eV and PBEsol by 0.06 eV), and by 0.1 at most, and had the right sign in 15 of the 15 of 0.2 eV or more. It missed 34 binding energies by 0.20 eV on average, or 0.05% (RPBE by 0.26 eV and PBEsol by 0.27 eV), and by 0.7 at most. In a change of those from one species or surface to another it missed by 0.29 eV, or 23% of the changes' mean size. That met our own marks. It had no case like this one, with such a species on this sort of substrate, so these values' errors may be larger. The scale of Co is set in a metallic crystal, and carries over to other materials less well. On such scales r²SCAN's binding energies of gases were off from measurements by -0.1 to +0.1 eV for Sn, -1.2 to -0.3 eV for Ti, -1.1 to -0.3 eV for Cr, +0.3 to +0.4 eV for Fe and +0.2 to +0.9 eV for Co (at most 0.3%), and no other element was tested. A distance between such a line and another element's has that error too, and shifts between like compounds should be surer. On the molecules by which we chose the PAW files, r²SCAN's shifts differed on average from those of all-electron PySCF, whose whole core relaxes, by 0.09 eV for Cl (3%; 7 molecules; 0.03 eV in the final-state part alone), 0.03 eV for F (3%; 8 molecules; 0.01 eV in the final-state part alone), 0.18 eV for Si (7%; 6 molecules; 0.11 eV in the final-state part alone) and 0.04 eV for Co (5%; 2 molecules; 0.17 eV in the final-state part alone). In tests on Al, Cu or Ru, a line moved by 0.02 eV on average and 0.07 at most with the holes twice as far apart, at the same coverage (6 holes, in PBEsol); by 0.01 eV on average and 0.02 at most with a finer k-mesh (6 holes, in PBEsol); by 0.04 eV on average and 0.14 at most with a cutoff of 600 eV and exact projectors (6 holes, in r²SCAN). At the top of a tall species the holes' distance moved one by 0.11 eV. No thicker slab of a metal was tested. No shift of a surface species from a free molecule was checked against measurements, and such a one also has the error of the face's vacuum level. The lines are for this coverage, and include the field of the species in the other cells. In three PBEsol tests outside metals, a quarter of the coverage moved a line by 0.14 to 0.37 eV, or 14 to 27% of the species' change to the vacuum level. A line also depends on its structure: bonds 0.02 Å shorter moved one molecule's Hf 4f by 0.22 eV.", "substrate": {"about": "Its own lines are of a hole in a supercell of 81 atoms of the bulk crystal, at the slab's calculated lattice. The scales' crystals have lattices of their own, so even a pure metal's line can differ a little from the one that sets its scale.", "binding_energy_eV": {"Co 2p3/2": {"r²SCAN": 778.54, "RPBE": 778.61, "PBEsol": 778.59}, "Si 2p3/2": {"r²SCAN": 99.39, "RPBE": 99.5, "PBEsol": 99.58}}, "clean_face's_work_function_eV": {"r²SCAN": 5.29, "RPBE": 5.06, "PBEsol": 5.2}, "work_function_with_the_species_in_r²SCAN_eV": 5.52}, "lines": [{"line": "Cl 2p3/2", "atom": "Cl1", "which_is": "Cl, bonded to Si of the surface", "atoms_like_it_with_itself": 1, "bond_lengths_ang": {"surface Si": [2.06]}, "height_over_the_clean_face's_outermost_heavy_atom_ang": 1.9, "binding_energy_eV": {"r²SCAN": 198.58, "RPBE": 198.64, "PBEsol": 198.65}, "shifts": [{"from": "free ClF3's Cl bonded to 3 F", "eV": {"r²SCAN": -8.91, "RPBE": -8.79, "PBEsol": -8.72}, "initial-state_part_in_r²SCAN_eV": -5.81, "final-state_part_in_r²SCAN_eV": -3.1}], "in_r²SCAN": {"bader_charge_without_and_with_the_hole_e": [-0.74, -0.06], "species'_gain_of_bader_electrons_with_the_hole": 0.36, "correction_for_the_hole's_images_already_included_eV": -0.05}}, {"line": "F 1s", "atom": "F2", "which_is": "F, bonded to Si of the surface", "atoms_like_it_with_itself": 3, "bond_lengths_ang": {"surface Si": [1.6]}, "height_over_the_clean_face's_outermost_heavy_atom_ang": 1.4, "binding_energy_eV": {"r²SCAN": 685.0, "RPBE": 685.0, "PBEsol": 685.07}, "shifts": [{"from": "free ClF3's F bonded to Cl (the mean of 3 such atoms, at 693.16 eV in r²SCAN, which lie from 692.35 to 694.77)", "eV": {"r²SCAN": -2.87, "RPBE": -2.93, "PBEsol": -2.91}, "initial-state_part_in_r²SCAN_eV": -1.03, "final-state_part_in_r²SCAN_eV": -1.84}], "in_r²SCAN": {"bader_charge_without_and_with_the_hole_e": [-0.85, -0.07], "species'_gain_of_bader_electrons_with_the_hole": 0.28, "correction_for_the_hole's_images_already_included_eV": -0.03}}, {"line": "Si 2p3/2", "atom": "Si3", "which_is": "surface Si bonded to 3 Co and 3 Si, and to F of the species", "atoms_like_it_with_itself": 3, "bond_lengths_ang": {"Co": [2.36, 2.37, 2.39], "Si": [2.5, 2.52, 2.52], "species F": [1.6]}, "height_over_the_clean_face's_outermost_heavy_atom_ang": -0.2, "binding_energy_eV": {"r²SCAN": 100.23, "RPBE": 100.27, "PBEsol": 100.34}, "shifts": [{"from": "the substrate's own line", "eV": {"r²SCAN": 0.84, "RPBE": 0.78, "PBEsol": 0.77}, "initial-state_part_in_r²SCAN_eV": 0.59, "final-state_part_in_r²SCAN_eV": 0.25}], "in_r²SCAN": {"bader_charge_without_and_with_the_hole_e": [1.14, 0.38], "range_of_the_like_atoms'_initial-state_shifts_from_this_one_eV": [-0.03, 0.02], "correction_for_the_hole's_images_already_included_eV": 0.0}}, {"line": "Si 2p3/2", "atom": "Si4", "which_is": "surface Si bonded to 3 Co and 3 Si, and to Cl of the species", "atoms_like_it_with_itself": 1, "bond_lengths_ang": {"Co": [2.37, 2.37, 2.38], "Si": [2.5, 2.52, 2.55], "species Cl": [2.06]}, "height_over_the_clean_face's_outermost_heavy_atom_ang": -0.2, "binding_energy_eV": {"r²SCAN": 100.05, "RPBE": 100.11, "PBEsol": 100.2}, "shifts": [{"from": "the substrate's own line", "eV": {"r²SCAN": 0.66, "RPBE": 0.61, "PBEsol": 0.62}, "initial-state_part_in_r²SCAN_eV": 0.58, "final-state_part_in_r²SCAN_eV": 0.08}], "in_r²SCAN": {"bader_charge_without_and_with_the_hole_e": [0.98, 0.11], "correction_for_the_hole's_images_already_included_eV": 0.0}}], "agreement_of_the_functionals": {"shifts_whose_sign_they_agree_on": 4, "shifts_whose_sign_they_disagree_on": 0, "their_mean_span": "0.09 eV, or 3% of the shifts' mean size"}, "clean_face's_top_atoms'_binding_energies_in_r²SCAN_eV": ["Si bonded to 3 Co and 3 Si, 0.0 Å deep: 98.54", "Si bonded to 4 Co and 3 Si, 1.4 Å deep: 99.23", "Si bonded to 4 Co, 2.9 Å deep: 99.33"], "structure": {"about": "In Å, with z along the outward normal. The atoms with lines are numbered, and the rest of the species and the slab's nearest atoms follow.", "cell_ang": [[11.259, 0.0, 0.0], [-5.629, 9.75, 0.0], [0.0, 0.0, 20.0]], "atoms": ["Cl1 0.00 0.00 0.00", "F2 1.86 -3.25 -0.47", "Si3 1.88 -3.27 -2.07", "Si4 0.00 -0.04 -2.06", "F 5.62 -3.24 -0.48", "F 3.74 0.01 -0.48", "Si 5.60 -3.27 -2.07", "Si 3.73 -0.06 -2.07", "Co 3.74 -2.20 -3.05", "Co -0.02 -2.21 -3.02", "Co 1.86 1.05 -3.03", "Co -1.90 1.05 -2.99", "Co 1.87 -5.48 -2.98", "Si 3.74 -4.34 -3.35", "Si 1.87 -1.10 -3.34", "Si 0.01 -4.35 -3.38", "Si -1.86 -1.09 -3.40", "Si -0.01 2.12 -3.41", "Si 1.87 -4.56 -5.07", "Si 0.00 -1.31 -5.08", "Co 5.63 1.04 -3.00", "Co 7.50 -2.20 -2.99", "Co -0.01 4.27 -2.98", "Si 5.60 -1.11 -3.37"]}, "run_times": ["the ground state of a slab in VASP, in PBEsol and then RPBE and then r²SCAN (85 atoms): 2,604 s on 16 vCPUs (AMD EPYC).", "a core hole of a slab in VASP, in PBEsol and then RPBE and then r²SCAN, 4 runs (85 atoms): 1,181 to 1,655 s each on 16 vCPUs (AMD EPYC, Intel Xeon)."]}